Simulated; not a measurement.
{"series": "Exchange of hydroxide, oxide or water for C₂H₅NO₂, to give Ta(V) with 2 × glycinate, at a net charge of q", "what_changes": "the net charge q, by protons", "about": "These values are gathered from the members' own records, and the series may have further members that aren't given here. A pair of members is compared in the methods that have both. The methods disagree on it if two put it in opposite orders, each by more than any stated margin, and it's otherwise too close to tell if one is within that margin. Signs are counted likewise. A percentage is null where the mean size is within the margin. Agreement between methods doesn't show that they're right.", "quantities": [{"quantity": "log₁₀ K of exchange, with 12 outer waters", "methods_and_checks": ["Single points in def2-TZVPD and SMD water, with any CCSD(T) in a local approximation (DLPNO) and near its basis limit, on B3LYP-D4's structures and vibrations of the lowest forms that a learned potential proposed, at 25 °C. Any CCSD(T) has ωB97M-V's outer waters. All methods share their arrangements, which scatter by about 6 kJ/mol a solute, so small differences between members may be chance. We found too few measured constants of this sort to check it. As a rough guide, this is the check of our binding constants. Against 553 binding constants that were measured, or follow from measured constants, ωB97M-V's values with 12 outer waters were 2.5 powers of ten off on average (50% of their mean size), with a mean error of +1.8.", "The local approximation can err more for a metal's oxo ions than for other species. On seven such reactions it was within 0.04 eV of canonical CCSD(T) for four, and off by 1.0, 2.2 and 2.3 powers of ten for the rest, the last being for HMnO₄'s pKa with no outer waters, which it puts at −2.0 against the canonical −4.3 (about 50% off)."], "members": [{"member": "q = 0", "note": "[TaO(C₂H₄NO₂)(OH)₂(H₂O)] + C₂H₅NO₂ ⇌ [TaO(C₂H₄NO₂)₂(OH)(H₂O)] + H₂O.", "ωB97M-V": 0.3, "PBE0-D3(BJ)": -0.4, "r²SCAN-D4": -1.8, "CCSD(T)": 0.3}, {"member": "q = −1", "note": "[TaO(C₂H₄NO₂)(OH)₃]⁻ + C₂H₅NO₂ ⇌ [TaO(C₂H₄NO₂)₂(OH)₂]⁻ + H₂O.", "ωB97M-V": 1.8, "PBE0-D3(BJ)": -0.9, "r²SCAN-D4": -0.3, "CCSD(T)": 1.8}], "agreement": {"margin": 0.5, "all methods": {"on_each_member's_sign": {"agree": 0, "disagree": 1, "too_close_to_tell": 1}, "on_each_pair's_order": {"agree": 0, "disagree": 0, "too_close_to_tell": 1}}, "PBE0-D3(BJ) against ωB97M-V": {"on_each_member's_sign": {"agree": 0, "disagree": 1, "too_close_to_tell": 1}, "on_each_pair's_order": {"agree": 0, "disagree": 0, "too_close_to_tell": 1}, "mean_difference": -1.7, "mean_absolute_difference_as_percent_of_the_mean_size": 161.9, "mean_absolute_difference_in_changes_between_members_as_percent_of_their_mean_size": 133.3}, "r²SCAN-D4 against ωB97M-V": {"on_each_member's_sign": {"agree": 0, "disagree": 0, "too_close_to_tell": 2}, "on_each_pair's_order": {"agree": 1, "disagree": 0}, "mean_difference": -2.1, "mean_absolute_difference_as_percent_of_the_mean_size": 200.0, "mean_absolute_difference_in_changes_between_members_as_percent_of_their_mean_size": 0.0}, "CCSD(T) against ωB97M-V": {"on_each_member's_sign": {"agree": 1, "disagree": 0, "too_close_to_tell": 1}, "on_each_pair's_order": {"agree": 1, "disagree": 0}, "mean_difference": 0.0, "mean_absolute_difference_as_percent_of_the_mean_size": 0.0, "mean_absolute_difference_in_changes_between_members_as_percent_of_their_mean_size": 0.0}}}, {"quantity": "log₁₀ K of exchange, with no outer waters", "methods_and_checks": ["Single points in def2-TZVPD and SMD water, with any CCSD(T) in a local approximation (DLPNO) and near its basis limit, on B3LYP-D4's structures and vibrations of the lowest forms that a learned potential proposed, at 25 °C. Each species' form was chosen by ωB97M-V, allowing for outer waters, and so needn't be its lowest without them, or in another method. We found too few measured constants of this sort to check it. As a rough guide, this is the check of our binding constants. Against 553 binding constants that were measured, or follow from measured constants, ωB97M-V's values with no outer waters were 9.3 powers of ten off on average (185% of their mean size), with a mean error of +9.3.", "The local approximation can err more for a metal's oxo ions than for other species. On seven such reactions it was within 0.04 eV of canonical CCSD(T) for four, and off by 1.0, 2.2 and 2.3 powers of ten for the rest, the last being for HMnO₄'s pKa with no outer waters, which it puts at −2.0 against the canonical −4.3 (about 50% off)."], "members": [{"member": "q = 0", "note": "[TaO(C₂H₄NO₂)(OH)₂(H₂O)] + C₂H₅NO₂ ⇌ [TaO(C₂H₄NO₂)₂(OH)(H₂O)] + H₂O.", "ωB97M-V": 2.4, "PBE0-D3(BJ)": 1.7, "r²SCAN-D4": 1.2, "LC-ωPBE-D3(BJ)": 2.5, "CCSD(T)": 2.4}, {"member": "q = −1", "note": "[TaO(C₂H₄NO₂)(OH)₃]⁻ + C₂H₅NO₂ ⇌ [TaO(C₂H₄NO₂)₂(OH)₂]⁻ + H₂O.", "ωB97M-V": -0.2, "PBE0-D3(BJ)": -1.0, "r²SCAN-D4": -1.3, "LC-ωPBE-D3(BJ)": -0.4, "CCSD(T)": -0.2}], "agreement": {"margin": 0.5, "all methods": {"on_each_member's_sign": {"agree": 1, "disagree": 0, "too_close_to_tell": 1}, "on_each_pair's_order": {"agree": 1, "disagree": 0}}, "PBE0-D3(BJ) against ωB97M-V": {"on_each_member's_sign": {"agree": 1, "disagree": 0, "too_close_to_tell": 1}, "on_each_pair's_order": {"agree": 1, "disagree": 0}, "mean_difference": -0.75, "mean_absolute_difference_as_percent_of_the_mean_size": 57.7, "mean_absolute_difference_in_changes_between_members_as_percent_of_their_mean_size": 3.8}, "r²SCAN-D4 against ωB97M-V": {"on_each_member's_sign": {"agree": 1, "disagree": 0, "too_close_to_tell": 1}, "on_each_pair's_order": {"agree": 1, "disagree": 0}, "mean_difference": -1.15, "mean_absolute_difference_as_percent_of_the_mean_size": 88.5, "mean_absolute_difference_in_changes_between_members_as_percent_of_their_mean_size": 3.8}, "LC-ωPBE-D3(BJ) against ωB97M-V": {"on_each_member's_sign": {"agree": 1, "disagree": 0, "too_close_to_tell": 1}, "on_each_pair's_order": {"agree": 1, "disagree": 0}, "mean_difference": -0.05, "mean_absolute_difference_as_percent_of_the_mean_size": 11.5, "mean_absolute_difference_in_changes_between_members_as_percent_of_their_mean_size": 11.5}, "CCSD(T) against ωB97M-V": {"on_each_member's_sign": {"agree": 1, "disagree": 0, "too_close_to_tell": 1}, "on_each_pair's_order": {"agree": 1, "disagree": 0}, "mean_difference": 0.0, "mean_absolute_difference_as_percent_of_the_mean_size": 0.0, "mean_absolute_difference_in_changes_between_members_as_percent_of_their_mean_size": 0.0}}}, {"quantity": "the product's shortest bond from the centre to that ligand, in Å", "methods_and_checks": ["B3LYP-D4 in C-PCM water, with no outer waters. Each species' form was chosen by ωB97M-V, allowing for outer waters, and so needn't be its lowest without them, or in another method."], "members": [{"member": "q = 0", "note": "In [TaO(C₂H₄NO₂)₂(OH)(H₂O)].", "B3LYP-D4": 2.119}, {"member": "q = −1", "note": "In [TaO(C₂H₄NO₂)₂(OH)₂]⁻.", "B3LYP-D4": 2.157}]}]}